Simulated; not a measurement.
{"material": "amorphous Sc₂O₃", "defect": "Mg in place of Sc", "method": "These results are calculated by density functional theory, in the hybrid HSE06 unless a key names another functional. The film is modelled by 6 periodic cells, with no surface, which were chosen from 11 for a low energy and a wide gap. First the learned potential PET-MAD-S 1.6 quenched them from the melt at about 300 K/ps, with springs to keep hot anions from pairing. r²SCAN then aged each by keeping whichever of over 100 local disturbances lowered it, and r²SCAN+rVV10 relaxed it to zero stress. Plain r²SCAN then relaxed its atoms once more. Each site is a random Sc atom of a cell. The film only relaxes about the defect, and isn't melted or annealed with it, so an impurity that was there during growth may be bonded otherwise. Our plane-wave PAW DFT code relaxed each charge at fixed volume and spin, first in r²SCAN (500 eV) from distorted starts and from the neighbouring charges' structures, and then in HSE06 (450 eV) from the best of those, at Γ. Spin–orbit coupling and zero-point motion are left out. Charged cells have Kumagai and Oba's correction, and vertical levels that of Gake et al., both in our own code, with the film's dielectric constants from perturbation theory in r²SCAN, at Γ in one to three of its cells.", "known_error": "In our tests, mostly on vacancies, H and main-group guests in oxides and nitrides, a site's thermodynamic level in HSE06 moved by 0.05 eV in VASP at the same structures (root mean square), by 0.2 in a cell four times as large, and by 0.2 with 60% more starts, which moved a mean of six sites by 0.1. Most hardly moved, and a few by 1 eV or more. Those starts moved HSE06's vertical levels by 0.4 eV, and formation energies in both HSE06 and r²SCAN by 0.2, apart from two sites in Si₃N₄. Where we compared them, HSE06's gaps of such cells lay from about 1.5 eV under measured ones (SiO₂ and AlN) to about 1 over (Nb₂O₅), so whether a level near an edge is in a real film's gap isn't settled.", "check_against_measurements": "In HSE06, eleven vertical levels in amorphous oxides were 0.9 eV from measured absorption, photoemission and detrapping energies (root mean square), which misses our bar of 0.6, though an absorption also has the attraction that these leave out. The error in a change was 1.2 eV, against 2.1 for predicting none. HSE06's thermodynamic levels in two silicate glasses failed against redox potentials in melts: under 80% of pairs were in order, and changes were worse than predicting none. A melt compensates each charge and these cells don't, and the errors follow the defect's charge, by about 1 eV for each unit.", "definitions": "A level is the Fermi level at which two relaxed charges are equal in energy, whatever barrier lies between them. A vertical level keeps the atoms of its first charge, and has no attraction between electron and hole. Each method's edges are its own highest filled and lowest empty levels of the same cell with nothing added. They can be tail states, and they and the film's own traps can lie on the miscoordinated atoms that a fast quench leaves. U is the level at which a charge gains an electron less that at which it loses one. It is given only at sites where every carrier is on or beside the defect, and the spin on the Mg changes in both steps with no bond between anions made or broken, so its mean needn't be the difference of the mean levels. A carrier counts as spread if under about half of it lies in a sphere of 15 atoms' volume. So small a cell can't hold a shallow, hydrogen-like state. A state with no unpaired electron is spin-restricted. Each method has its own state of each charge, which is the lowest that it found, except that one with a spread carrier has to be 0.7 eV lower to count, and one with a carrier trapped elsewhere 0.5 eV. Charges that weren't tried can be lower, as the film itself can trap further carriers. A bond is any contact within 0.45 Å of the covalent radii's sum that no third atom bridges at over 80°. Formation energies have the Fermi level at the method's own valence edge, and exchange atoms with hcp Mg and hcp Sc. They leave out what the glass itself gained, where undoing the defect shows a gain. If the Mg held all the change, its formal valence would be the charge plus 3.", "charges_tried": ["0", "−1"], "sites": 6, "levels": [{"charges": "0/−1", "above_valence_edge_in_hse06_ev": {"mean": 0.95, "standard_deviation": 0.13, "sites": 6}, "below_conduction_edge_in_hse06_ev": {"mean": 4.53, "standard_deviation": 0.24, "sites": 6}, "above_valence_edge_by_site_in_hse06_ev": [0.9, 0.91, 1.12, 1.03, 1.01, 0.75], "above_valence_edge_where_all_carriers_are_on_or_beside_the_defect_in_hse06_ev": {"mean": 0.9, "standard_deviation": 0.14, "sites": 3}, "above_valence_edge_in_r2scan_ev": {"mean": 0.24, "standard_deviation": 0.19, "sites": 6}, "notes_on_hse06": ["At 3 of the 6 sites a carrier lies mainly on the film's atoms beyond the defect's first neighbours at charge 0, in a trap that the film has anyway or that the defect made.", "At 3 of the 6 sites the spin changes on the atoms beside the Mg, and hardly on the Mg itself."]}], "vertical_levels": [{"from_charge": "0", "to_charge": "−1", "above_valence_edge_in_hse06_ev": {"mean": 2.76, "standard_deviation": 0.36, "sites": 3}, "below_conduction_edge_in_hse06_ev": {"mean": 2.81, "standard_deviation": 0.39, "sites": 3}, "above_valence_edge_by_site_in_hse06_ev": [null, 2.65, null, 3.16, null, 2.46], "notes_on_hse06": ["At 3 of the 6 sites there is no value, as a carrier lay away from the defect, the orbital nearest the gap wasn't the defect's, the changed state wasn't found on it, or a calculation failed. The mean leaves such sites out."]}], "states_in_hse06": [{"charge": "0", "sites_by_where_its_carriers_lie": {"some trapped elsewhere in the film": 3, "on or beside the defect": 3}, "sites_where_it_is_the_lowest_of_the_charges_tried_somewhere_in_the_gap": 6, "sites_by_unpaired_electrons": {"1": 6}, "sites_by_element_with_most_spin": {"O": 6}, "the_guests_spin_and_bonds_are_of": "the 3 of these sites with no carrier elsewhere", "spin_on_the_added_Mg_where_the_state_has_unpaired_electrons": {"mean": 0.0, "standard_deviation": 0.01, "sites": 3}, "bonds_of_the_added_Mg": {"O": {"mean_number": 5.7, "mean_length_angstrom": 2.1}}, "formation_energy_in_r2scan_ev": {"mean": 4.46, "standard_deviation": 0.24, "sites": 6}}, {"charge": "−1", "sites_where_it_is_the_lowest_of_the_charges_tried_somewhere_in_the_gap": 6, "sites_by_unpaired_electrons": {"0": 6}, "bonds_of_the_added_Mg": {"O": {"mean_number": 5.3, "mean_length_angstrom": 2.09}}, "formation_energy_in_r2scan_ev": {"mean": 4.7, "standard_deviation": 0.28, "sites": 6}}], "film": {"cells": 6, "atoms_in_a_cell": {"O": 63, "Sc": 42}, "atoms_of_all_its_cells_by_number_of_bonds_in_r2scan": {"O": {"3": 54, "4": 289, "5": 35}, "Sc": {"5": 50, "6": 171, "7": 31}}, "density_in_r2scan_rvv10_g_per_cm3": 3.82, "static_dielectric_constant_in_r2scan": 20.23, "electronic_dielectric_constant_in_r2scan": 4.37, "gap_in_hse06_ev": 5.48, "gap_in_r2scan_ev": 4.2, "cells_found_to_trap_one_hole_stably_with_nothing_added_in_hse06": "6 of 6", "level_of_that_hole_above_valence_edge_in_hse06_ev": {"mean": 0.9, "standard_deviation": 0.07, "sites": 6}, "cells_found_to_trap_one_electron_stably_with_nothing_added_in_hse06": "6 of 6", "level_of_that_electron_above_valence_edge_in_hse06_ev": {"mean": 4.99, "standard_deviation": 0.14, "sites": 6}}, "run_times": ["a batch of r²SCAN relaxations in our DFT code, 48 runs (105 atoms): 13 to 495 s each on 16 vCPUs (AMD EPYC).", "a batch of HSE06 relaxations in our DFT code, 26 runs (105 atoms): 34 to 1,204 s each on 16 vCPUs (AMD EPYC).", "a batch of HSE06 single points in our DFT code, 3 runs (105 atoms): 33 to 38 s each on 16 vCPUs (AMD EPYC)."]}